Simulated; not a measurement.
{"formula": "Sc2FeZnC", "space_group": "P4/mmm", "property": "relaxed structure and formation energy", "method": {"name": "r²SCAN", "program": "dft", "known_error": "On magnetic metals in our tests, it missed measured formation enthalpies by 0.08 eV per atom and volumes by 2% on average. Its competing phases and elements may have used any of our builds. Put on one zero, their energies agreed within 0.13 meV per atom in nine of ten, but about one magnetic run in fifty ended in another state."}, "notes": ["A learned potential took the relaxation's first steps, and DFT finished it. No distortion of lower symmetry was looked for, except any that an order of spins or orbitals brings, so the crystal may be unstable against one.", "The hull is built from a list of measured and predicted phases of these elements, in the same method. Most of those were relaxed by a learned potential and then loosely by DFT, which in a few left the potential's cell as it was.", "In our tests the cohesive energies of 22 transition metals missed by 0.4 eV per atom on average, and a compound carries its elements' errors in proportion.", "The states at the Fermi level are averaged over about 0.1 eV.", "Our list of phases has no other structure of this formula, so none was compared.", "r²SCAN puts the magnetic metals Cr, Fe and Co too low in energy beside many of their compounds, so one that has been made can seem unstable, most of all where that element is among its competing phases. In our tests, the formation energies of CoSb, Co₂P, Zr₂Co, HfCo₂, FeGe, FeSi and Cr₃Si lay about 0.1 to 0.2 eV per atom above measured ones, but those of Pt's alloys with Cr or Fe (CrPt₃, FePt, FePt₃ and Fe₃Pt) lay about as far below.", "r²SCAN can give a metal moments that are too large, or that the real one lacks, and can choose the wrong order."], "structure": {"cell": {"a": 4.556, "c": 3.685}, "sites": [["Sc", "2e", 0, 0.5, 0.5], ["Fe", "1a", 0, 0, 0], ["Zn", "1c", 0.5, 0.5, 0], ["C", "1b", 0, 0, 0.5]], "relaxed_in": "r²SCAN", "before_relaxation": {"source": "a calculated one from the Open Quantum Materials Database", "space_group": "P4/mmm", "cell": {"a": 4.557, "c": 3.629}, "sites": [["Sc", "2e", 0, 0.5, 0.5], ["Fe", "1a", 0, 0, 0], ["Zn", "1c", 0.5, 0.5, 0], ["C", "1b", 0, 0, 0.5]]}}, "values": {"formation_energy_eV_per_atom": -0.428, "energy_above_hull_meV_per_atom": 45, "cohesive_energy_eV_per_atom": 4.79, "band_gap_eV": 0.0, "states_at_fermi_level_per_eV_per_atom": 0.56, "unenhanced_sommerfeld_coefficient_mJ_per_K2_per_mol_of_atoms": 1.32, "density_g_per_cm3": 4.84, "volume_Å3_per_atom": 15.3, "magnetic_order": "antiferromagnetic", "kind_of_order_is_decided_in_this_method": true, "net_moment_μB_per_formula_unit": 0.0, "dimensions_of_bonding": 3, "is_polar": false, "nearest_neighbours_Å": {"Fe–C": 1.84, "Sc–C": 2.28, "Sc–Zn": 2.93}, "neighbours": {"Sc": "2 C at 2.28 Å (180° apart), 4 Fe at 2.93 Å, 4 Zn at 2.93 Å and 4 Sc at 3.22 Å", "Fe": "2 C at 1.84 Å (180° apart), 8 Sc at 2.93 Å and 4 Zn at 3.22 Å", "Zn": "8 Sc at 2.93 Å and 4 Fe at 3.22 Å", "C": "2 Fe at 1.84 Å (180° apart) and 4 Sc at 2.28 Å [CFe₂Sc₄ octahedron]"}, "shortest_distances_of_other_pairs_Å": {"Fe–Fe": 3.69, "Zn–Zn": 3.69}, "lowest_mixture_of_other_formulas": [{"formula": "Sc3Zn3C", "space_group": "Fd-3m", "share_of_atoms": 0.467, "formation_energy_eV_per_atom": -0.561, "structure_is_from": "Alexandria"}, {"formula": "Sc4C3", "space_group": "I-43d", "share_of_atoms": 0.311, "formation_energy_eV_per_atom": -0.641, "structure_is_from": "the Materials Project"}, {"formula": "Fe", "share_of_atoms": 0.115}, {"formula": "Sc6Fe23", "space_group": "Fm-3m", "share_of_atoms": 0.107, "formation_energy_eV_per_atom": -0.105, "structure_is_by_analogy": true}], "energy_above_that_mixture_meV_per_atom": 45}, "notes_on_the_results": {"notes": ["The formation energy is relative to hcp Sc (ferromagnetic in r²SCAN, unlike the real metal; the moments lower that metal by about 40 meV per Sc atom), ferromagnetic bcc Fe, hcp Zn and graphite."]}, "run_times": {"relaxation_and_ground_state": ["The learned potential PET-OMat, first guess at the structure, which DFT may not use (5 atoms): 10 s on 4 vCPUs (AMD EPYC).", "r²SCAN single point, 24 runs: from 9 s (5 atoms, 175 k-points, spin-polarised) to 24 s (5 atoms, 1,134 k-points, spin-polarised) on 4 vCPUs (AMD EPYC), summing to 6.2 min.", "r²SCAN single point, 8 runs (spin-polarised): from 10 s (20 atoms, 128 k-points, light settings) to 36 s (20 atoms, 320 k-points) on 16 vCPUs (AMD EPYC), summing to 2.2 min.", "r²SCAN relaxation, 4 runs (5 atoms, spin-polarised): from 18 s (448 k-points, 5 steps) to 23 s (432 k-points, 6 steps) on 4 vCPUs (AMD EPYC), summing to 81 s.", "r²SCAN relaxation, 6 runs (spin-polarised): from 9 s (5 atoms, 1,134 k-points, 4 steps) to 46 s (20 atoms, 120 k-points, 6 steps) on 16 vCPUs, summing to 1.7 min.", "r²SCAN single point with band energies (10 atoms, 640 k-points, bands at 157 k-points, spin-polarised): 15 s on 16 vCPUs (AMD EPYC).", "Together these used 98 vCPU-minutes."]}}